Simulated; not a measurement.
{"formula": "BaHg2F8", "space_group": "I422", "property": "band gap", "method": {"name": "HSE06, without phonons or spin–orbit coupling, but for the values that name the coupling", "program": "dft", "known_error": "We have no test on such magnets, and in our tests on 44 magnetic insulators of 3d metals HSE06 missed the measured gap by 0.7 eV on average."}, "notes": ["Whether the gap is direct is judged in the zone of the magnetic cell, which is twice as large as the crystal's primitive cell and folds its bands.", "That is with the moments along c, and is only an estimate, since a magnet's band edges may be other states in the two methods.", "The remaining notes are on the crystal's structure and ground state.", "r²SCAN can choose the wrong magnetic order, or give one to a crystal that really has none."], "caution": "The crystal's structure or ground state is in some doubt; see the notes after the results.", "values": {"band_gap_eV": 2.35, "gap_type": "indirect", "least_direct_gap_eV": 2.38, "band_gap_with_spin_orbit_eV": 2.27, "sizes_of_the_largest_moments_within_atomic_spheres_μB": {"Hg": 0.35, "F": 0.17}}, "structure": {"cell": {"a": 5.658, "c": 12.501}, "sites": [["Ba", "2a", 0, 0, 0], ["Hg", "4d", 0, 0.5, 0.25], ["F", "16k", 0.1859, 0.3047, 0.8598]], "relaxed_in": "r²SCAN", "starting_structure": "a calculated one from the Alexandria database"}, "ground_state": {"method": "r²SCAN", "program": "dft", "energy_above_hull_meV_per_atom": 18, "band_gap_eV": 1.04, "band_gap_with_spin_orbit_eV": 0.96, "magnetic_order": "antiferromagnetic", "kind_of_order_is_decided_in_this_method": false}, "notes_on_the_results": {"notes": ["The gap with spin–orbit coupling is HSE06's, less the 0.08 eV that the coupling takes from the gap in r²SCAN on this structure.", "The remaining notes are on the crystal's structure and ground state.", "Another structure of this formula, one built by analogy with a form of BaSc₂F₈, in space group C2, lies 17 meV per atom below the crystal.", "The magnetic order is undecided, since the lowest states are too close to rank with confidence.", "The gap depends on the order: in r²SCAN and on the same k-points, another state, with a net moment of 2.0 μB per formula unit, has a gap that is 0.11 eV narrower."]}, "run_times": {"this_property": ["HSE06 single point with band energies (22 atoms, 16 k-points, bands at 5 k-points, spin-polarised): 2.2 min on 16 vCPUs (Intel Xeon)."]}}